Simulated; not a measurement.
{"material": "amorphous SiO₂/largely crystalline HfO₂ with an oxide layer of 50% Ce and 50% Cs, at 3.6×10¹⁴ cations/cm²", "family": "thinner and thicker dipole layers between amorphous silica and largely crystalline hafnia", "design": {"dopant": "Ce", "codopant": "Cs", "share": 50, "cations": 4}, "added_cations_1e14_per_cm2": {"Ce": 1.81, "Cs": 1.81}, "method": "Learned potentials made this structure. NEP89 quenched the two films, and PET-MAD relaxed them, and then, with every mass set to 25 u, melted the middle of the stack at 5000 K, held it at 3200 K for 4.5 ps, cooled it to 1400 K in 9 ps and then to 100 K, and relaxed it. r²SCAN at 500 eV (PAW, Γ point, dipole correction) then relaxed it for up to 12 steps, towards 0.12 eV/Å. Atoms tagged 0 stayed where the potentials put them, and those tagged 2 moved as one body. The undoped stacks' and crystalline oxides' values were calculated beforehand in the DFT code, with the same PAW files. A threshold shift is the vacuum step of a blank, which is the same stack with a layer of HfO₂, less this stack's. The blank's layer has as many cations as this one. What HSE06 adds to the blank is taken from a blank with eight. No cell was tested for whether bonds still join the silica to the hafnia.", "check_against_measurements": "At this dose the method failed its check. With La, Al and Y, mean shifts from the blank were 0.165 V off, where predicting no shift gives 0.166, though the three came out in the measured order. From the stack with no layer, which wasn't the check's zero, they were 0.05 V off. The measured values were interpolated or scaled from other doses, and the other elements and quantities are unchecked at this one. No measured shift was compared for Ce. No measured shift was compared for Cs.", "limits": "There is no silicon channel, gate metal or fixed charge, and the layer was put at the interface by hand. The potentials have no explicit long-range electrostatics. PET-MAD's energies favour large dipoles more than r²SCAN's do, so it probably exaggerates differences between layers. The slab's free faces can set its gap. The melt's height is fixed by an assumed volume for each oxide, which the added thickness mostly repeats.", "note": "This is one small glass. Its step scatters from glass to glass by 0.6 to 1.2 V, depending on the layer, so only the mean of many is a prediction. A state's shares are as the DFT code divides it among the atoms, and another division would give other shares.", "zero_of_the_shifts": "The blank only adds HfO₂ to HfO₂, which should shift nothing, yet its vacuum step lies 0.21 ± 0.05 V from that of the stack with no layer, for an unknown cause. So the zero of these shifts is unsure by about that much, and those from the blank were mostly more negative than the measured ones.", "threshold_shift_of_all_cells_V": {"mean": -0.886, "standard_error": 0.075, "cells": 119, "mean_from_the_stack_with_no_layer": -0.658}, "r2SCAN": {"vacuum_step_hafnia_less_silica_eV": -1.03, "slab_gap_eV": 1.656, "highest_filled_state_shares": {"Si": 0.0, "O": 0.95, "Hf": 0.05, "Ce": 0.0, "Cs": 0.0}, "lowest_empty_state_shares": {"Si": 0.0, "O": 0.04, "Hf": 0.0, "Ce": 0.96, "Cs": 0.0}, "threshold_shift_V": -0.41, "largest_force_left_eV_per_angstrom": 0.053, "dopants": {"Ce": {"effective_coordination_number": 4.04, "oxygen_bond_angstrom": 2.146, "share_of_its_oxygens_on_Si": 0.57, "share_of_its_oxygens_on_Hf": 0.43}, "Cs": {"effective_coordination_number": 7.21, "oxygen_bond_angstrom": 3.097, "share_of_its_oxygens_on_Si": 0.4, "share_of_its_oxygens_on_Hf": 0.73}}, "Si_O_Si_bridges": 43, "oxygens_on_one_Si": 10, "O_O_bonds": 0}, "structure_from_the_learned_potentials": {"cell_angstrom": [10.5, 10.5, 29.0], "elements": "Si Si Si O O Si O Si O O O O O Si O Si O Si O O O Si O O Si O O O O O Si Si Si O Si Si O Si O O O O Si O Si O O O O O Si Si O O O Si Si O O O Si O O Si O O O O O O O O O O Hf O Hf Hf Hf O O Hf O O O O O O Hf Hf O Hf Hf O O Hf Hf O O Hf Hf Hf O O O Hf O Hf O Hf Hf O O O O O Hf O O Hf O O O O O O O O O O Hf O O O O O Hf O O Hf O O O Hf Ce Cs Cs Ce O O O O O", "tags": "011111111000010101011101111100100011001111100111110000000001000010010111211122221121122112212122121221212111221211121122111121211211222121222221111111111", "positions_angstrom": [[6.223, 4.49, 6.867], [6.385, 4.391, 9.982], [9.064, 4.952, 11.841], [2.124, 6.212, 11.741], [6.46, 9.069, 13.695], [9.918, 7.829, 12.654], [0.933, 4.997, 9.674], [9.332, 1.674, 10.905], [6.721, 7.584, 11.498], [4.187, 0.811, 6.217], [7.568, 8.087, 6.318], [6.368, 3.982, 8.395], [7.666, 4.291, 6.119], [6.841, 9.297, 15.296], [9.73, 7.758, 7.8], [4.16, 3.427, 11.863], [4.166, 2.169, 8.411], [8.169, 2.714, 13.586], [9.373, 4.705, 8.054], [8.368, 4.29, 13.138], [0.157, 4.513, 12.076], [3.631, 0.493, 11.995], [4.89, 8.663, 6.672], [8.774, 8.969, 12.58], [7.192, 8.95, 12.259], [5.569, 5.779, 10.076], [4.353, 8.038, 10.563], [6.869, 10.073, 11.154], [3.679, 10.112, 8.51], [10.27, 10.38, 7.527], [7.376, 0.032, 9.679], [9.988, 9.17, 8.541], [6.169, 7.696, 7.127], [6.127, 0.39, 8.692], [5.76, 7.369, 10.174], [1.504, 4.851, 11.198], [9.416, 6.224, 5.77], [9.2, 7.764, 6.265], [9.904, 3.045, 10.309], [2.712, 3.754, 11.183], [3.742, 1.971, 12.698], [10.356, 0.437, 10.731], [0.943, 9.76, 10.686], [8.571, 9.499, 9.218], [10.389, 3.931, 9.066], [3.918, 9.852, 13.05], [8.065, 1.463, 9.943], [7.892, 4.648, 10.663], [0.662, 8.561, 11.792], [8.975, 1.838, 12.461], [9.216, 4.729, 6.424], [3.746, 9.859, 6.89], [6.428, 7.874, 8.751], [5.076, 3.48, 6.262], [2.205, 9.547, 6.35], [0.645, 10.102, 6.194], [0.906, 2.618, 6.525], [0.977, 9.071, 9.161], [0.717, 1.18, 5.722], [5.405, 3.351, 10.789], [3.995, 2.358, 6.791], [5.842, 6.102, 6.829], [2.51, 2.918, 6.399], [4.596, 0.791, 9.173], [4.584, 0.795, 10.743], [0.59, 2.769, 8.145], [10.373, 3.712, 5.848], [2.302, 10.42, 11.205], [10.183, 8.895, 5.499], [8.855, 2.65, 15.048], [4.613, 4.222, 13.14], [9.243, 6.566, 11.884], [9.735, 4.747, 21.679], [10.019, 6.338, 17.329], [6.247, 6.024, 19.193], [3.651, 7.191, 14.247], [0.986, 0.612, 21.972], [6.235, 8.52, 23.069], [2.731, 3.274, 23.071], [6.235, 9.994, 21.68], [3.687, 8.715, 18.164], [9.716, 2.063, 19.318], [6.234, 2.022, 21.486], [0.806, 0.675, 19.836], [1.117, 8.487, 19.311], [4.483, 1.977, 23.444], [0.984, 1.982, 23.444], [4.523, 1.031, 19.664], [6.384, 2.101, 19.395], [9.734, 3.276, 23.071], [2.736, 9.997, 21.685], [9.849, 7.855, 16.127], [6.231, 3.273, 23.071], [10.378, 7.479, 14.142], [0.985, 7.23, 23.445], [9.738, 8.525, 23.073], [4.877, 2.68, 14.659], [2.735, 2.025, 21.486], [7.569, 0.198, 15.52], [4.484, 0.61, 21.971], [4.482, 5.859, 21.964], [7.901, 1.828, 16.591], [6.238, 7.271, 21.482], [6.139, 3.236, 16.237], [7.98, 1.978, 23.442], [0.697, 10.0, 18.02], [3.761, 4.105, 15.543], [2.481, 2.046, 19.347], [7.985, 7.228, 23.438], [0.984, 5.864, 21.968], [4.456, 0.165, 17.442], [0.98, 4.424, 23.498], [5.983, 4.104, 19.007], [0.839, 3.166, 19.112], [4.407, 6.201, 19.908], [4.483, 4.419, 23.492], [9.937, 7.134, 19.199], [5.646, 6.249, 17.336], [9.74, 2.027, 21.488], [2.735, 8.523, 23.071], [9.48, 8.766, 18.001], [6.623, 2.322, 13.669], [8.153, 2.909, 18.332], [7.971, 0.97, 19.954], [7.983, 4.42, 23.494], [3.562, 3.255, 18.308], [9.737, 9.997, 21.684], [6.282, 0.986, 17.739], [8.155, 6.201, 19.763], [6.234, 4.744, 21.679], [2.674, 7.166, 19.333], [2.454, 0.662, 17.837], [4.486, 7.226, 23.438], [2.733, 7.274, 21.484], [9.745, 7.276, 21.485], [1.148, 8.84, 16.402], [7.983, 5.859, 21.967], [1.037, 6.023, 19.83], [2.731, 4.747, 21.683], [7.984, 0.609, 21.971], [4.487, 9.667, 23.496], [7.983, 9.669, 23.497], [0.987, 9.673, 23.501], [4.668, 4.396, 17.216], [3.601, 7.659, 16.248], [0.893, 3.92, 16.144], [6.476, 5.97, 14.315], [3.154, 7.908, 12.339], [5.432, 9.174, 16.163], [4.237, 1.143, 15.762], [7.906, 8.13, 15.675], [2.941, 6.133, 17.569], [9.786, 1.017, 17.544]]}, "structure_after_r2SCAN": {"cell_angstrom": [10.5, 10.5, 29.0], "elements": "Si Si Si O O Si O Si O O O O O Si O Si O Si O O O Si O O Si O O O O O Si Si Si O Si Si O Si O O O O Si O Si O O O O O Si Si O O O Si Si O O O Si O O Si O O O O O O O O O O Hf O Hf Hf Hf O O Hf O O O O O O Hf Hf O Hf Hf O O Hf Hf O O Hf Hf Hf O O O Hf O Hf O Hf Hf O O O O O Hf O O Hf O O O O O O O O O O Hf O O O O O Hf O O Hf O O O Hf Ce Cs Cs Ce O O O O O", "tags": "011111111000010101011101111100100011001111100111110000000001000010010111211122221121122112212122121221212111221211121122111121211211222121222221111111111", "positions_angstrom": [[6.223, 4.49, 6.867], [6.411, 4.429, 9.973], [9.08, 5.05, 11.804], [2.129, 6.286, 11.674], [6.439, 9.248, 13.679], [9.929, 7.919, 12.653], [0.93, 5.026, 9.628], [9.316, 1.712, 10.903], [6.716, 7.675, 11.516], [4.187, 0.811, 6.217], [7.568, 8.087, 6.318], [6.368, 3.982, 8.395], [7.666, 4.291, 6.119], [6.83, 9.523, 15.278], [9.73, 7.758, 7.8], [4.171, 3.506, 11.822], [4.166, 2.169, 8.411], [8.152, 2.841, 13.557], [9.373, 4.705, 8.054], [8.364, 4.41, 13.093], [0.171, 4.604, 12.036], [3.602, 0.578, 11.986], [4.89, 8.663, 6.672], [8.771, 9.044, 12.598], [7.192, 9.052, 12.262], [5.592, 5.815, 10.105], [4.368, 8.085, 10.559], [6.906, 10.168, 11.148], [3.679, 10.112, 8.51], [10.27, 10.38, 7.527], [7.398, 0.072, 9.657], [9.988, 9.17, 8.541], [6.169, 7.696, 7.127], [6.127, 0.39, 8.692], [5.775, 7.406, 10.185], [1.517, 4.916, 11.145], [9.416, 6.224, 5.77], [9.2, 7.764, 6.265], [9.936, 3.067, 10.329], [2.729, 3.828, 11.122], [3.737, 2.066, 12.658], [10.319, 0.454, 10.754], [0.943, 9.816, 10.672], [8.571, 9.499, 9.218], [10.389, 3.931, 9.066], [3.823, 9.935, 13.062], [8.096, 1.506, 9.877], [7.934, 4.714, 10.609], [0.682, 8.634, 11.799], [8.923, 1.912, 12.446], [9.216, 4.729, 6.424], [3.746, 9.859, 6.89], [6.428, 7.874, 8.751], [5.076, 3.48, 6.262], [2.205, 9.547, 6.35], [0.645, 10.102, 6.194], [0.906, 2.618, 6.525], [0.977, 9.071, 9.161], [0.717, 1.18, 5.722], [5.443, 3.384, 10.785], [3.995, 2.358, 6.791], [5.842, 6.102, 6.829], [2.51, 2.918, 6.399], [4.596, 0.791, 9.173], [4.592, 0.804, 10.745], [0.59, 2.769, 8.145], [10.373, 3.712, 5.848], [2.283, 10.532, 11.16], [10.183, 8.895, 5.499], [8.867, 2.813, 15.006], [4.59, 4.365, 13.072], [9.273, 6.662, 11.854], [9.721, 5.153, 21.639], [10.026, 6.662, 17.31], [6.232, 6.364, 19.152], [3.611, 7.28, 14.257], [0.972, 1.018, 21.932], [6.221, 8.927, 23.029], [2.717, 3.68, 23.031], [6.221, 10.401, 21.64], [3.646, 9.052, 18.116], [9.713, 2.428, 19.281], [6.221, 2.428, 21.446], [0.79, 1.039, 19.789], [1.109, 8.845, 19.268], [4.469, 2.384, 23.404], [0.971, 2.389, 23.404], [4.514, 1.372, 19.636], [6.371, 2.45, 19.352], [9.721, 3.682, 23.031], [2.722, 10.403, 21.645], [9.848, 8.155, 16.107], [6.218, 3.679, 23.031], [10.387, 7.598, 14.149], [0.971, 7.637, 23.405], [9.724, 8.931, 23.033], [4.871, 2.905, 14.646], [2.721, 2.431, 21.446], [7.557, 0.424, 15.497], [4.471, 1.017, 21.931], [4.469, 6.265, 21.924], [7.937, 2.045, 16.586], [6.224, 7.677, 21.442], [6.129, 3.502, 16.184], [7.967, 2.384, 23.402], [0.71, 10.344, 17.975], [3.755, 4.34, 15.51], [2.472, 2.404, 19.301], [7.972, 7.634, 23.398], [0.97, 6.27, 21.928], [4.456, 0.468, 17.438], [0.967, 4.831, 23.458], [5.991, 4.445, 18.964], [0.839, 3.511, 19.023], [4.392, 6.562, 19.858], [4.47, 4.825, 23.452], [9.919, 7.497, 19.174], [5.637, 6.554, 17.295], [9.727, 2.433, 21.447], [2.722, 8.929, 23.031], [9.483, 9.106, 17.942], [6.602, 2.485, 13.652], [8.149, 3.234, 18.272], [7.963, 1.336, 19.912], [7.969, 4.826, 23.453], [3.596, 3.596, 18.289], [9.723, 10.403, 21.644], [6.275, 1.297, 17.712], [8.134, 6.586, 19.723], [6.22, 5.15, 21.639], [2.66, 7.512, 19.29], [2.458, 1.002, 17.808], [4.472, 7.632, 23.398], [2.72, 7.68, 21.444], [9.732, 7.683, 21.445], [1.149, 9.171, 16.34], [7.97, 6.265, 21.926], [1.022, 6.394, 19.792], [2.718, 5.153, 21.642], [7.971, 1.015, 21.931], [4.473, 10.074, 23.456], [7.97, 10.075, 23.457], [0.973, 10.079, 23.461], [4.698, 4.694, 17.148], [3.524, 8.035, 16.182], [0.878, 4.295, 16.0], [6.525, 6.149, 14.329], [3.165, 7.959, 12.328], [5.43, 9.433, 16.155], [4.218, 1.365, 15.727], [7.899, 8.358, 15.65], [2.908, 6.519, 17.493], [9.771, 1.33, 17.511]]}, "run_times": ["melt and quench of 2 cells with the learned potential PET-MAD, 64 runs (153 atoms): 3,071 to 5,132 s each on 4 vCPUs (AMD EPYC, Intel Xeon).", "r²SCAN relaxation, 125 runs (153 atoms): 310 to 4,930 s each on 16 vCPUs (AMD EPYC, Intel Xeon).", "HSE06 single point, 4 runs (153 atoms): 398 to 984 s each on 16 vCPUs (AMD EPYC, Intel Xeon).", "r²SCAN relaxation, with no result as it passed its time limit: 21,604 s on 16 vCPUs (AMD EPYC)."]}